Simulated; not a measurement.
{"formula": "Pd3Ag3Au2", "space_group": "Pmmm", "property": "electric field gradients and quadrupole couplings", "method": {"name": "r²SCAN", "program": "our DFT code", "known_error": "These runs use's own PAW data, which differ from the ground state's."}, "notes": ["The gradients are for atoms at rest. Vzz is the tensor's principal value of largest size. A coupling is the size of eQVzz/h, for the isotope's tabulated quadrupole moment Q (Stone, IAEA, INDC(NDS)-0833, 2021). A site's number counts its element's sites in the structure's order.", "Spin–orbit coupling is left out, which can move the gradients at and beside Au. In our tests it moved some heavy elements' by next to nothing, and Bi's in Bi₂Se₃ by over half."], "caution": "Some of these results are doubtful; see the notes after them.", "structure": {"cell": {"a": 4.057, "b": 4.071, "c": 7.925}, "sites": [["Pd", "1a", 0, 0, 0], ["Pd", "1c", 0, 0, 0.5], ["Pd", "1f", 0.5, 0.5, 0], ["Ag", "1h", 0.5, 0.5, 0.5], ["Ag", "2r", 0, 0.5, 0.2468], ["Au", "2s", 0.5, 0, 0.2463]], "relaxed_in": "r²SCAN", "starting_structure": "a calculated one from the Alexandria database"}, "values": {"sites": {"Pd1": {"Vzz_1e21_V_per_m2": 1.12, "asymmetry": 0.58, "isotope": "105Pd", "quadrupole_coupling_size_MHz": 17.9, "highest_NQR_line_MHz": 5.08}, "Pd2": {"Vzz_1e21_V_per_m2": 1.68, "asymmetry": 0.25, "isotope": "105Pd", "quadrupole_coupling_size_MHz": 26.8, "highest_NQR_line_MHz": 7.94}, "Pd3": {"Vzz_1e21_V_per_m2": 1.27, "asymmetry": 0.1, "isotope": "105Pd", "quadrupole_coupling_size_MHz": 20.3, "highest_NQR_line_MHz": 6.09}, "Ag1": {"Vzz_1e21_V_per_m2": -2.6, "asymmetry": 0.16}, "Ag2": {"Vzz_1e21_V_per_m2": -1.45, "asymmetry": 0.15}, "Au": {"Vzz_1e21_V_per_m2": 4.75, "asymmetry": 0.82, "Vzz_axis": "along b", "isotope": "197Au", "quadrupole_coupling_size_MHz": 62.9, "highest_NQR_line_MHz": 34.8}}}, "ground_state": {"method": "r²SCAN", "program": "our DFT code", "energy_above_hull_meV_per_atom": 0, "magnetic_order": "none"}, "notes_on_the_results": {"notes": ["By Löwdin's projections in our DFT code, Au's d orbitals hold 9.77 electrons, and dxy + dx²−y² − (dxz + dyz)/2 − dz² is 0.00, with z along the axis of Vzz. These counts move charge from anions to cations, so they compare only between sites with like neighbours, and to about 0.03 electron. A positive imbalance makes Vzz more positive, but uneven p orbitals, which aren't counted, often outweigh it.", "The gradient at Pd1, Pd2 and Pd3 is what is left of large parts that cancel. In our repeats of gradients over 0.3 × 10²¹ V/m² that passed our other checks, our DFT code's and VASP's sizes differed by over a quarter at 3 of 36 sites of Pd.", "The gradient at Au is less sure than the known error says. Those of linear gold(I) were 11 to 38% too small, and those of square-planar gold(III) up to 1.9 mm/s off, most of all where the measured one is near zero.", "At Pd1, Pd2, Pd3, Ag1 and Ag2, a coarser mesh of k-points may change the gradient by up to a quarter, or by 0.04 × 10²¹ V/m² where it is small.", "Where the asymmetry is near 1, Vzz's sign and axis say little."]}, "run_times": {"this_property": ["Our DFT code, r²SCAN single point with electric field gradients (8 atoms, 3,060 k-points): 2.1 min on 4 vCPUs (Intel Xeon).", "Our DFT code, r²SCAN single point with electric field gradients on a coarser k-mesh as a check (8 atoms, 1,452 k-points): 93 s on 4 vCPUs (Intel Xeon).", "Our DFT code, r²SCAN single point (8 atoms, 648 k-points): 39 s on 4 vCPUs (AMD EPYC).", "Together these used 17 vCPU-minutes."]}}